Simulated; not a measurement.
{"formula": "Y3ZnSn3", "space_group": "C2/m", "property": "electric field gradients and quadrupole couplings", "method": {"name": "r²SCAN", "program": "dft", "known_error": "In our tests on 74 crystals, none a known magnet or with a U, 83 quadrupole couplings lay typically 10% from the measured ones, but small ones can be far off, and in four salts with nearly degenerate d orbitals Fe's Mössbauer splittings were mostly 1.6 to 3 times too large."}, "notes": ["The gradients are for atoms at rest. Vzz is the tensor's principal value of largest size. A coupling is the size of eQVzz/h, for the isotope's tabulated quadrupole moment Q (Stone, IAEA, INDC(NDS)-0833, 2021). A site's number counts its element's sites in the structure's order.", "Spin–orbit coupling is left out, which can move the gradients at and beside Sn. In our tests it moved some heavy elements' by next to nothing, and Bi's in Bi₂Se₃ by over half.", "The gradients are those of the magnetic state, whose order, uneven filling of the orbitals or slight distortion can give a site a gradient or an asymmetry that the structure's symmetry forbids. Where it makes a site's atoms differ, the largest is given. An NQR line leaves out the hyperfine field of that order, which would split it."], "caution": "Some of these results are doubtful; see the notes after them.", "values": {"sites": {"Y1": {"Vzz_1e21_V_per_m2": 2.75, "asymmetry": 0.73}, "Y2": {"Vzz_1e21_V_per_m2": -0.73, "asymmetry": 0.31}, "Y3": {"Vzz_1e21_V_per_m2": -1.17, "asymmetry": 0.66}, "Zn": {"Vzz_1e21_V_per_m2": 1.44, "asymmetry": 0.61, "Vzz_axis": "at 65° to its shortest bond (to Sn)", "isotope": "67Zn", "quadrupole_coupling_size_MHz": 4.25, "highest_NQR_line_MHz": 1.2}, "Sn1": {"Vzz_1e21_V_per_m2": 11.9, "asymmetry": 0.51}, "Sn2": {"Vzz_1e21_V_per_m2": -13.2, "asymmetry": 0.28}, "Sn3": {"Vzz_1e21_V_per_m2": -11.7, "asymmetry": 0.89}}}, "structure": {"cell": {"a": 11.375, "b": 4.427, "c": 14.907, "beta": 108.55}, "sites": [["Y", "4i", 0.0165, 0, 0.3805], ["Y", "4i", 0.1013, 0, 0.9219], ["Y", "4i", 0.2343, 0, 0.2309], ["Zn", "4i", 0.2783, 0, 0.6198], ["Sn", "4i", 0.3522, 0, 0.4545], ["Sn", "4i", 0.3734, 0, 0.9235], ["Sn", "4i", 0.49, 0, 0.77]], "relaxed_in": "r²SCAN", "starting_structure": "a calculated one from the Alexandria database"}, "ground_state": {"method": "r²SCAN", "program": "dft", "energy_above_hull_meV_per_atom": 44, "magnetic_order": "ferromagnetic", "kind_of_order_is_decided_in_this_method": false}, "notes_on_the_results": {"notes": ["At Y1, Y2, Y3, Sn1, Sn2 and Sn3, a coarser mesh of k-points may change the gradient by up to a quarter, or by 0.04 × 10²¹ V/m² where it is small.", "Where the asymmetry is near 1, Vzz's sign and axis say little.", "The remaining notes are on the crystal's structure and ground state.", "The magnetic order is undecided, since the lowest states are too close to rank with confidence. DFT often gives a metal weak moments that the real one lacks, so this one's may not be real."]}, "run_times": {"this_property": ["r²SCAN single point with electric field gradients, 2 runs (14 atoms, spin-polarised): 85 s (288 k-points) and 2.0 min (576 k-points) on 16 vCPUs (AMD EPYC)."]}}